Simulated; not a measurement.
{"series": "WOF4* + Si* → WOF3* + SiF*, on the clean faces of conductors", "what_changes": "the face", "about": "These values are gathered from the members' own records, and the series may have further members that aren't given here. A pair of members is compared in the methods that have both. The methods disagree on it if two put it in opposite orders, each by more than any stated margin, and it's otherwise too close to tell if one is within that margin. Signs are counted likewise. A percentage is null where the mean size is within the margin. Agreement between methods doesn't show that they're right.", "quantities": [{"quantity": "the reaction's energy, in eV", "methods_and_checks": ["Plane-wave PAW DFT. rev-vdW-DF2 made the structures and vibrations, from starts that learned potentials proposed, and r²SCAN+rVV10, optB88-vdW and RPBE are single points on those structures. optB88-vdW is close kin to rev-vdW-DF2, so their agreement shows little, and RPBE has no dispersion, so it binds large fragments too weakly. A star marks what is adsorbed. Each fragment is alone in its cell on a clean face, where a film that grows is crowded and rough. Energies are electronic, with no zero-point energy unless they say so. Against 9 binding energies of H, O and small molecules on Ru, Rh and Ir, derived from measurements, the mean absolute error was 0.33 eV (29% of the mean size) in rev-vdW-DF2, 0.49 (43%) in r²SCAN+rVV10, 0.33 (29%) in optB88-vdW and 0.29 (25%) in RPBE. In rev-vdW-DF2, all of them were too strong. RPBE's error is mostly that of NH₃ and two alkanes, which it binds too weakly or not at all. In rev-vdW-DF2, 7 differences between them of over 0.2 eV (0.61 on average) were 25% off, and 100% had the right sign. So rev-vdW-DF2 missed our pass mark (0.2 eV and 25%, with differences under 50% off and 85% right in sign). Trends between faces are barely tested. No measured case had a halogen, a precursor or a large ligand, or was on Mo or a compound. In all 26 whole reactions that were checked against tabulated enthalpies (of metal halides, carbonyls and RuO₄), all four methods put the way from the gaseous precursor to the film too far uphill, by a mean 1.6 to 1.9 eV a molecule (47% to 57% of the mean size). Their spread doesn't show this error, and how it's shared among the steps is unknown."], "members": [{"member": "W(110)", "rev-vdW-DF2": -1.07, "r²SCAN+rVV10": -1.1, "optB88-vdW": -1.06, "RPBE": -1.31}, {"member": "tetragonal WSi₂(112)", "note": "WOF4* is taken as it lands from the gas, with no full bond from its W to the slab. A form with one may be much lower, and may be the one in which it lands on another face. SiF* moves distant atoms of the slab by up to 0.41 Å, so its energy may include a change of the face itself.", "rev-vdW-DF2": -1.77, "r²SCAN+rVV10": -2.19, "optB88-vdW": -1.68, "RPBE": -1.2}], "agreement": {"margin": 0.05, "all methods but RPBE": {"on_each_member's_sign": {"agree": 2, "disagree": 0}, "on_each_pair's_order": {"agree": 1, "disagree": 0}}, "all methods": {"on_each_member's_sign": {"agree": 2, "disagree": 0}, "on_each_pair's_order": {"agree": 0, "disagree": 1}}, "r²SCAN+rVV10 against rev-vdW-DF2": {"on_each_member's_sign": {"agree": 2, "disagree": 0}, "on_each_pair's_order": {"agree": 1, "disagree": 0}, "mean_difference": -0.225, "mean_absolute_difference_as_percent_of_the_mean_size": 15.8, "mean_absolute_difference_in_changes_between_members_as_percent_of_their_mean_size": 55.7}, "optB88-vdW against rev-vdW-DF2": {"on_each_member's_sign": {"agree": 2, "disagree": 0}, "on_each_pair's_order": {"agree": 1, "disagree": 0}, "mean_difference": 0.05, "mean_absolute_difference_as_percent_of_the_mean_size": 3.5, "mean_absolute_difference_in_changes_between_members_as_percent_of_their_mean_size": 11.4}, "RPBE against rev-vdW-DF2": {"on_each_member's_sign": {"agree": 2, "disagree": 0}, "on_each_pair's_order": {"agree": 0, "disagree": 1}, "mean_difference": 0.165, "mean_absolute_difference_as_percent_of_the_mean_size": 28.5, "mean_absolute_difference_in_changes_between_members_as_percent_of_their_mean_size": 115.7}}}, {"quantity": "the barrier, as the rise from the reactants to the highest of them, the top and the products, in eV", "methods_and_checks": ["Plane-wave PAW DFT. rev-vdW-DF2 made the structures and vibrations, from starts that learned potentials proposed, and r²SCAN+rVV10, optB88-vdW and RPBE are single points on those structures. optB88-vdW is close kin to rev-vdW-DF2, so their agreement shows little, and RPBE has no dispersion, so it binds large fragments too weakly. A star marks what is adsorbed. Each fragment is alone in its cell on a clean face, where a film that grows is crowded and rough. Energies are electronic, with no zero-point energy unless they say so. Against 15 barriers of small molecules on Ru, Rh, Ir and NiAl, derived from measurements (three are those of functionals that match molecular beams, one of them RPBE), the mean absolute error was 0.41 eV (46% of the mean size) in rev-vdW-DF2, 0.50 (55%) in r²SCAN+rVV10, 0.35 (39%) in optB88-vdW and 0.16 (18%) in RPBE. On average rev-vdW-DF2 put the 7 from the gas 0.56 eV (77%) too low, the 5 splittings on the surface 0.29 eV (31%) too low and the 3 recombinations 0.28 eV (22%) too high. In rev-vdW-DF2, 29 differences between them of over 0.2 eV (0.87 on average) were 58% off, and 86% had the right sign. So rev-vdW-DF2 missed our pass mark (0.2 eV and 25%, with differences under 50% off and 85% right in sign). RPBE met it. Trends between faces are barely tested. No measured case had a halogen, a precursor or a large ligand, or was on Mo or a silicide. In all 26 whole reactions that were checked against tabulated enthalpies (of metal halides, carbonyls and RuO₄), all four methods put the way from the gaseous precursor to the film too far uphill, by a mean 1.6 to 1.9 eV a molecule (47% to 57% of the mean size). Their spread doesn't show this error, and how it's shared among the steps is unknown."], "members": [{"member": "W(110)", "rev-vdW-DF2": 0.42, "r²SCAN+rVV10": 0.5, "optB88-vdW": 0.45, "RPBE": 0.53}, {"member": "tetragonal WSi₂(112)", "note": "WOF4* is taken as it lands from the gas, with no full bond from its W to the slab. A form with one may be much lower, and may be the one in which it lands on another face. SiF* moves distant atoms of the slab by up to 0.41 Å, so its energy may include a change of the face itself.", "rev-vdW-DF2": 0.39, "r²SCAN+rVV10": 0.46, "optB88-vdW": 0.36, "RPBE": 0.57}], "agreement": {"margin": 0.05, "all methods but RPBE": {"on_each_member's_sign": {"agree": 2, "disagree": 0}, "on_each_pair's_order": {"agree": 0, "disagree": 0, "too_close_to_tell": 1}}, "all methods": {"on_each_member's_sign": {"agree": 2, "disagree": 0}, "on_each_pair's_order": {"agree": 0, "disagree": 0, "too_close_to_tell": 1}}, "r²SCAN+rVV10 against rev-vdW-DF2": {"on_each_member's_sign": {"agree": 2, "disagree": 0}, "on_each_pair's_order": {"agree": 0, "disagree": 0, "too_close_to_tell": 1}, "mean_difference": 0.075, "mean_absolute_difference_as_percent_of_the_mean_size": 18.5, "mean_absolute_difference_in_changes_between_members_as_percent_of_their_mean_size": null}, "optB88-vdW against rev-vdW-DF2": {"on_each_member's_sign": {"agree": 2, "disagree": 0}, "on_each_pair's_order": {"agree": 0, "disagree": 0, "too_close_to_tell": 1}, "mean_difference": 0.0, "mean_absolute_difference_as_percent_of_the_mean_size": 7.4, "mean_absolute_difference_in_changes_between_members_as_percent_of_their_mean_size": null}, "RPBE against rev-vdW-DF2": {"on_each_member's_sign": {"agree": 2, "disagree": 0}, "on_each_pair's_order": {"agree": 0, "disagree": 0, "too_close_to_tell": 1}, "mean_difference": 0.145, "mean_absolute_difference_as_percent_of_the_mean_size": 35.8, "mean_absolute_difference_in_changes_between_members_as_percent_of_their_mean_size": null}}}]}